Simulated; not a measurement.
{"formula": "YAlTe3", "space_group": "Ama2", "property": "Pockels effect", "method": {"name": "r²SCAN perturbation theory for χ⁽²⁾, the Raman tensors and the Born charges, and r²SCAN+rVV10 finite displacements for the vibrations at Γ, in a clamped cell at 0 K and at low optical frequency", "program": "The DFT code, with our own scripts for combining those by Veithen, Gonze and Ghosez's formula", "known_error": "In our tests on three crystals whose gaps in r²SCAN are under 1.5 eV, CdSe's r was 0.9 times the measured one, GaAs's 1.4 times, and CuCl's had the wrong sign."}, "notes": ["r is in Voigt's notation, with x, y and z along a, b and c. Symmetry gives the entries that aren't listed, and all change sign in the inverted crystal.", "Each largest value is over all polarisations of the light and directions of the field. The field's sense, which isn't given, is the one that makes r positive, and its parts' signs follow that.", "A field E changes the refractive index n by −n³rE/2.", "The values leave out spin–orbit coupling.", "The remaining notes are on the crystal's structure and ground state.", "The gap in r²SCAN+rVV10 is typically 20 to 30% too narrow, by our tests.", "With spin–orbit coupling a gap in r²SCAN+rVV10 is usually too narrow, so it needn't be nearer the real one than the gap without."], "caution": "The crystal's structure or ground state is in some doubt; see the notes after the results.", "structure": {"cell": {"a": 4.271, "b": 23.837, "c": 7.096}, "sites": [["Y", "4b", 0.25, 0.1685, 0], ["Al", "4b", 0.25, 0.3772, 0.0767], ["Te", "4b", 0.25, 0.0705, 0.7181], ["Te", "4b", 0.25, 0.2771, 0.24], ["Te", "4b", 0.25, 0.393, 0.7169]], "relaxed_in": "r²SCAN+rVV10", "starting_structure": "a calculated one from the Alexandria database"}, "values": {"largest_r_pm_per_V": 3.4, "largest_n3r_pm_per_V": 67.5, "largest_n3r_over_the_permittivity_along_the_field_pm_per_V": 5.64, "of_the_largest_r": {"light_polarised": "along c", "field": "along c", "electrons_part_pm_per_V": 2.05, "ions_part_pm_per_V": 1.35, "clamped_permittivity_along_the_field": 12.0, "vibrations_that_give_most": [{"frequency_cm-1": 124, "part_pm_per_V": 1.03, "kinetic_energy": "84% on Te and 15% on Y"}, {"frequency_cm-1": 109, "part_pm_per_V": 0.7, "kinetic_energy": "84% on Te and 14% on Y"}, {"frequency_cm-1": 336, "part_pm_per_V": -0.67, "kinetic_energy": "90% on Al"}]}, "r_pm_per_V": {"r33": 3.4, "r51": -1.23, "r23": -1.13, "r13": -0.59, "r42": -0.46}, "electrons_parts_pm_per_V": {"r33": 2.05, "r51": -1.33, "r23": -0.12, "r13": -1.34, "r42": -0.09}, "ions_parts_pm_per_V": {"r33": 1.35, "r51": 0.1, "r23": -1.01, "r13": 0.74, "r42": -0.37}, "refractive_indices_for_light_polarised": {"along a": 2.698, "along b": 2.316, "along c": 2.708}}, "ground_state": {"method": "r²SCAN+rVV10", "program": "dft", "energy_above_hull_meV_per_atom": 38, "magnetic_order": "none"}, "notes_on_the_results": {"notes": ["The electrons' response keeps r²SCAN's own gap, which is about 1.3 eV on its k-mesh, though a mesh can miss the band edges. The cell is clamped, as above its acoustic resonances, so the part that a piezoelectric strain adds is left out.", "The product n³r is largest for about the same light and field as r.", "The ratio of n³r to the clamped permittivity along the field is largest for about the same light and field as r.", "The remaining notes are on the crystal's structure and ground state.", "In a separate calculation of its elastic constants at 0 K, a strain lowered the structure's energy, so it came out mechanically unstable. These values are for it undistorted."]}, "run_times": {"this_property": ["r²SCAN DFPT Raman tensors and χ⁽²⁾ with their ground state (10 atoms, 32 k-points, 512-point k-mesh for the density and further k-points of its own for the field's response): 11 min on 16 vCPUs (Intel Xeon).", "r²SCAN+rVV10 finite-difference Γ-point phonons with their ground state (10 atoms, 60 k-points): 89 s on 16 vCPUs (AMD EPYC).", "r²SCAN DFPT permittivity and Born charges with their ground state (10 atoms, 60 k-points, 180-point k-mesh for the density and further k-points of its own for the field's response): 84 s on 16 vCPUs (AMD EPYC).", "Together these used 3.7 vCPU-hours."]}}